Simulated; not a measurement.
{"material": "amorphous SiO₂/largely crystalline HfO₂ with an oxide layer of 50% Nb and 50% Sc, at 10.9×10¹⁴ cations/cm²", "family": "thinner and thicker dipole layers between amorphous silica and largely crystalline hafnia", "design": {"dopant": "Nb", "codopant": "Sc", "share": 50, "cations": 12}, "added_cations_1e14_per_cm2": {"Nb": 5.44, "Sc": 5.44}, "method": "Learned potentials made this structure. NEP89 quenched the two films, and PET-MAD relaxed them, and then, with every mass set to 25 u, melted the middle of the stack at 5000 K, held it at 3200 K for 4.5 ps, cooled it to 1400 K in 9 ps and then to 100 K, and relaxed it. r²SCAN at 500 eV (PAW, Γ point, dipole correction) then relaxed it for up to 12 steps, towards 0.12 eV/Å. Atoms tagged 0 stayed where the potentials put them, and those tagged 2 moved as one body. The undoped stacks' and crystalline oxides' values were calculated beforehand in the DFT code, with the same PAW files. A threshold shift is the vacuum step of a blank, which is the same stack with a layer of HfO₂, less this stack's. The blank's layer has as many cations as this one. What HSE06 adds to the blank is taken from a blank with eight. No cell was tested for whether bonds still join the silica to the hafnia.", "check_against_measurements": "At this dose the method failed its check. With La, Al and Y, mean shifts from the blank were 0.37 V off, where predicting no shift gives 0.29, though the three came out in the measured order. From the stack with no layer, which wasn't the check's zero, they were 0.20 V off. The measured values were interpolated or scaled from other doses, and the other elements and quantities are unchecked at this one. No measured shift was compared for Nb. Measured with Sc alone, in other stacks: −0.05 V for a whole film of its oxide, with fixed charge taken out (Adachi et al., ECS Transactions 11(4), 157, 2007).", "limits": "There is no silicon channel, gate metal or fixed charge, and the layer was put at the interface by hand. The potentials have no explicit long-range electrostatics. PET-MAD's energies favour large dipoles more than r²SCAN's do, so it probably exaggerates differences between layers. The slab's free faces can set its gap. The melt's height is fixed by an assumed volume for each oxide, which the added thickness mostly repeats.", "note": "This is one small glass. Its step scatters from glass to glass by 0.6 to 1.2 V, depending on the layer, so only the mean of many is a prediction. A state's shares are as the DFT code divides it among the atoms, and another division would give other shares.", "zero_of_the_shifts": "The blank only adds HfO₂ to HfO₂, which should shift nothing, yet its vacuum step lies 0.41 ± 0.05 V from that of the stack with no layer, for an unknown cause. So the zero of these shifts is unsure by about that much, and those from the blank were mostly more negative than the measured ones. This layer's mean shift is negative from the blank and positive from the stack with no layer, so the calculation doesn't show which way it moves a threshold.", "threshold_shift_of_all_cells_V": {"mean": -0.199, "standard_error": 0.065, "cells": 128, "mean_from_the_stack_with_no_layer": 0.211}, "r2SCAN": {"vacuum_step_hafnia_less_silica_eV": -1.929, "slab_gap_eV": 3.217, "highest_filled_state_shares": {"O": 0.95, "Si": 0.0, "Hf": 0.05, "Nb": 0.0, "Sc": 0.0}, "lowest_empty_state_shares": {"O": 0.31, "Si": 0.0, "Hf": 0.02, "Nb": 0.64, "Sc": 0.03}, "threshold_shift_V": 0.321, "largest_force_left_eV_per_angstrom": 0.115, "dopants": {"Nb": {"effective_coordination_number": 4.65, "oxygen_bond_angstrom": 1.932, "share_of_its_oxygens_on_Si": 0.32, "share_of_its_oxygens_on_Hf": 0.43}, "Sc": {"effective_coordination_number": 5.17, "oxygen_bond_angstrom": 2.105, "share_of_its_oxygens_on_Si": 0.42, "share_of_its_oxygens_on_Hf": 0.42}}, "Si_O_Si_bridges": 40, "oxygens_on_one_Si": 16, "O_O_bonds": 0}, "structure_from_the_learned_potentials": {"cell_angstrom": [10.5, 10.5, 31.0], "elements": "O Si O O O O Si O O O Si O O O Si O O Si O Si O Si O O O Si O Si Si O Si Si O O O O Si O O O O O Si O O O O O Si Si Si Si O O O O O O O O Si O O Si Si Si O O Si O Si O Hf O O O Hf Hf Hf O O O Hf Hf O O O Hf Hf O O Hf O O O O Hf O O Hf Hf Hf O O O O O O Hf O Hf O O O O O Hf O Hf Hf O Hf O Hf O O O O O O Hf O Hf O O O O O Hf Hf O O O O O O O O Nb O O O O O Sc Sc O O Sc Nb O O Sc O O Sc O O Sc O O Nb Nb Nb Nb O O O O O", "tags": "101011110110010110111010100010111101110000100001001010100100000101101100222222211122122112121111122112221122211121212121212121212211221212111211111111111111111111111111111111111111", "positions_angstrom": [[6.288, 2.88, 13.712], [9.276, 6.598, 9.046], [1.236, 10.327, 10.54], [2.996, 5.014, 5.329], [6.963, 1.752, 11.425], [10.472, 4.476, 20.285], [10.2, 4.519, 12.92], [9.582, 10.493, 18.196], [1.563, 6.036, 7.06], [8.682, 6.225, 10.485], [0.218, 0.887, 11.231], [9.256, 2.443, 7.613], [2.486, 1.594, 9.053], [6.439, 7.709, 16.416], [8.118, 1.306, 7.502], [9.433, 1.184, 10.287], [4.167, 5.688, 12.281], [5.619, 5.34, 8.6], [3.586, 0.362, 11.487], [2.764, 0.304, 10.101], [5.157, 3.019, 18.151], [3.418, 9.474, 7.583], [2.756, 3.734, 13.047], [8.483, 7.932, 8.527], [4.82, 3.221, 11.504], [4.455, 5.193, 6.031], [5.246, 6.572, 5.669], [1.819, 4.564, 6.396], [6.303, 3.048, 12.03], [4.248, 5.209, 7.689], [2.818, 0.661, 14.876], [1.154, 3.657, 10.439], [0.647, 4.661, 14.21], [0.266, 4.644, 11.417], [0.328, 7.123, 8.992], [7.253, 4.309, 11.753], [6.298, 7.403, 14.823], [2.662, 4.25, 10.471], [0.644, 3.569, 8.9], [4.739, 2.2, 7.746], [10.146, 8.079, 6.618], [4.772, 8.794, 7.007], [7.896, 5.804, 11.804], [6.522, 4.073, 8.08], [7.016, 1.912, 6.468], [3.622, 9.763, 9.185], [6.17, 6.789, 8.127], [7.847, 9.953, 11.34], [5.922, 2.996, 6.989], [5.887, 7.631, 6.754], [7.858, 0.841, 10.434], [8.675, 8.676, 7.102], [1.727, 1.75, 14.424], [8.685, 10.321, 7.15], [1.053, 2.27, 11.268], [0.257, 4.085, 6.293], [2.465, 3.141, 6.917], [8.964, 5.634, 13.047], [2.119, 8.528, 7.436], [7.323, 1.287, 8.917], [10.026, 3.853, 7.746], [3.101, 0.407, 6.85], [5.366, 3.873, 5.729], [5.144, 6.66, 11.428], [0.922, 7.451, 7.499], [5.218, 2.195, 14.826], [5.335, 5.637, 10.138], [9.201, 5.213, 8.147], [3.593, 4.246, 11.804], [4.539, 8.128, 11.416], [3.167, 1.871, 7.598], [7.318, 8.254, 6.264], [9.757, 2.51, 24.142], [8.402, 9.513, 25.602], [3.152, 6.009, 25.612], [8.402, 6.009, 25.604], [9.77, 6.008, 24.135], [7.1, 4.257, 25.241], [9.77, 9.511, 24.133], [5.115, 7.647, 19.737], [1.154, 7.815, 16.005], [10.364, 7.876, 20.01], [1.855, 7.759, 25.242], [7.107, 7.76, 25.233], [0.197, 1.156, 16.449], [8.344, 0.773, 23.652], [5.952, 2.512, 25.67], [1.5, 4.076, 21.705], [5.94, 7.761, 21.552], [3.094, 4.252, 23.661], [2.56, 2.217, 21.567], [1.847, 0.761, 25.249], [6.785, 5.84, 14.682], [2.052, 6.796, 18.794], [8.285, 0.978, 20.774], [8.625, 2.677, 15.747], [3.239, 8.449, 19.144], [0.7, 2.51, 25.671], [5.623, 4.257, 23.857], [4.067, 2.666, 20.183], [1.235, 4.711, 18.527], [4.518, 6.01, 24.139], [0.374, 4.257, 23.859], [5.962, 6.015, 25.662], [8.12, 7.977, 19.047], [5.494, 1.156, 19.93], [3.106, 7.762, 23.658], [5.622, 0.764, 23.857], [4.505, 2.511, 24.149], [2.315, 9.192, 20.985], [1.453, 0.457, 21.762], [1.955, 5.981, 21.871], [5.963, 9.508, 25.663], [7.876, 3.646, 20.612], [5.632, 7.761, 23.845], [8.151, 2.353, 18.34], [7.1, 0.762, 25.241], [5.333, 2.543, 22.072], [4.517, 9.511, 24.141], [8.997, 6.233, 19.983], [3.143, 2.512, 25.63], [0.93, 7.624, 21.739], [8.344, 4.251, 23.653], [6.432, 4.508, 21.876], [0.71, 6.013, 25.666], [10.458, 2.502, 22.017], [3.151, 9.513, 25.613], [2.597, 4.161, 19.947], [0.374, 0.764, 23.858], [3.092, 0.773, 23.663], [6.397, 8.51, 18.144], [10.362, 9.558, 22.074], [1.849, 4.257, 25.248], [8.394, 2.512, 25.621], [4.666, 9.667, 18.368], [0.384, 7.76, 23.849], [7.189, 8.56, 14.022], [8.357, 7.762, 23.648], [6.4, 0.587, 21.576], [9.566, 2.434, 20.143], [5.001, 9.572, 22.07], [0.71, 9.507, 25.665], [2.992, 5.955, 14.937], [5.017, 5.98, 22.151], [4.161, 3.325, 15.274], [5.431, 4.256, 20.196], [1.833, 4.126, 16.707], [4.326, 0.973, 14.141], [2.91, 7.802, 15.447], [2.943, 1.49, 18.851], [9.744, 8.321, 12.996], [4.776, 7.908, 14.345], [3.674, 7.842, 17.042], [6.039, 1.58, 16.037], [7.872, 4.138, 14.567], [4.8, 1.02, 17.68], [1.648, 9.502, 18.284], [7.103, 10.331, 17.537], [10.176, 1.702, 14.478], [8.498, 0.934, 16.844], [7.484, 5.285, 18.46], [10.144, 5.936, 18.173], [4.245, 9.528, 12.744], [9.831, 6.346, 21.983], [9.323, 3.191, 13.291], [9.089, 9.648, 20.185], [0.449, 2.684, 18.588], [8.773, 0.152, 14.984], [0.457, 7.765, 17.923], [7.333, 6.246, 21.197], [10.122, 0.518, 12.711], [1.224, 0.903, 18.038], [8.592, 9.553, 13.176], [6.811, 3.672, 18.854], [2.444, 4.194, 14.918], [7.317, 9.233, 21.179], [6.665, 6.808, 12.024], [2.986, 0.704, 16.488], [0.477, 0.714, 20.077], [2.717, 9.587, 14.323]]}, "structure_after_r2SCAN": {"cell_angstrom": [10.5, 10.5, 31.0], "elements": "O Si O O O O Si O O O Si O O O Si O O Si O Si O Si O O O Si O Si Si O Si Si O O O O Si O O O O O Si O O O O O Si Si Si Si O O O O O O O O Si O O Si Si Si O O Si O Si O Hf O O O Hf Hf Hf O O O Hf Hf O O O Hf Hf O O Hf O O O O Hf O O Hf Hf Hf O O O O O O Hf O Hf O O O O O Hf O Hf Hf O Hf O Hf O O O O O O Hf O Hf O O O O O Hf Hf O O O O O O O O Nb O O O O O Sc Sc O O Sc Nb O O Sc O O Sc O O Sc O O Nb Nb Nb Nb O O O O O", "tags": "101011110110010110111010100010111101110000100001001010100100000101101100222222211122122112121111122112221122211121212121212121212211221212111211111111111111111111111111111111111111", "positions_angstrom": [[6.314, 2.942, 13.661], [9.276, 6.598, 9.046], [1.27, 10.352, 10.56], [2.996, 5.014, 5.329], [7.056, 1.831, 11.411], [10.437, 4.682, 20.085], [10.238, 4.637, 12.858], [9.575, 10.544, 17.988], [1.563, 6.036, 7.06], [8.676, 6.247, 10.475], [0.237, 0.931, 11.188], [9.256, 2.443, 7.613], [2.486, 1.594, 9.053], [6.453, 7.796, 16.322], [8.118, 1.306, 7.502], [9.464, 1.178, 10.217], [4.178, 5.721, 12.248], [5.619, 5.34, 8.6], [3.644, 0.43, 11.452], [2.787, 0.32, 10.095], [5.132, 3.22, 17.966], [3.418, 9.474, 7.583], [2.746, 3.779, 12.973], [8.483, 7.932, 8.527], [4.849, 3.25, 11.461], [4.455, 5.193, 6.031], [5.246, 6.572, 5.669], [1.819, 4.564, 6.396], [6.332, 3.101, 11.994], [4.248, 5.209, 7.689], [2.831, 0.748, 14.736], [1.176, 3.707, 10.42], [0.684, 4.807, 14.14], [0.313, 4.747, 11.359], [0.328, 7.123, 8.992], [7.265, 4.385, 11.783], [6.304, 7.477, 14.738], [2.694, 4.273, 10.414], [0.644, 3.569, 8.9], [4.739, 2.2, 7.746], [10.146, 8.079, 6.618], [4.772, 8.794, 7.007], [7.889, 5.884, 11.799], [6.522, 4.073, 8.08], [7.016, 1.912, 6.468], [3.622, 9.763, 9.185], [6.17, 6.789, 8.127], [7.839, 9.984, 11.301], [5.922, 2.996, 6.989], [5.887, 7.631, 6.754], [7.888, 0.868, 10.414], [8.675, 8.676, 7.102], [1.718, 1.784, 14.254], [8.685, 10.321, 7.15], [1.037, 2.33, 11.255], [0.257, 4.085, 6.293], [2.465, 3.141, 6.917], [8.986, 5.733, 13.015], [2.119, 8.528, 7.436], [7.323, 1.287, 8.917], [10.026, 3.853, 7.746], [3.101, 0.407, 6.85], [5.366, 3.873, 5.729], [5.138, 6.699, 11.39], [0.922, 7.451, 7.499], [5.226, 2.284, 14.748], [5.346, 5.638, 10.134], [9.201, 5.213, 8.147], [3.619, 4.279, 11.75], [4.523, 8.161, 11.343], [3.167, 1.871, 7.598], [7.318, 8.254, 6.264], [9.704, 2.718, 23.949], [8.349, 9.721, 25.41], [3.098, 6.217, 25.419], [8.349, 6.217, 25.411], [9.717, 6.216, 23.942], [7.047, 4.465, 25.048], [9.716, 9.718, 23.94], [5.066, 7.81, 19.603], [1.175, 7.979, 15.874], [10.327, 8.055, 19.847], [1.802, 7.967, 25.049], [7.054, 7.968, 25.04], [0.202, 1.351, 16.326], [8.29, 0.981, 23.459], [5.899, 2.719, 25.477], [1.446, 4.318, 21.514], [5.913, 7.958, 21.392], [3.04, 4.46, 23.468], [2.505, 2.442, 21.382], [1.794, 0.969, 25.056], [6.765, 5.915, 14.588], [1.997, 6.984, 18.618], [8.26, 1.164, 20.593], [8.606, 2.776, 15.616], [3.191, 8.618, 18.995], [0.646, 2.718, 25.479], [5.569, 4.465, 23.664], [4.029, 2.907, 20.018], [1.208, 4.942, 18.345], [4.464, 6.218, 23.947], [0.321, 4.465, 23.666], [5.909, 6.223, 25.469], [8.084, 8.118, 18.882], [5.491, 1.399, 19.733], [3.053, 7.97, 23.465], [5.568, 0.972, 23.664], [4.452, 2.719, 23.956], [2.246, 9.404, 20.845], [1.366, 0.704, 21.586], [1.943, 6.21, 21.68], [5.91, 9.716, 25.47], [7.85, 3.84, 20.444], [5.579, 7.969, 23.653], [8.149, 2.493, 18.199], [7.047, 0.97, 25.048], [5.27, 2.747, 21.888], [4.464, 9.719, 23.948], [8.969, 6.405, 19.804], [3.09, 2.72, 25.437], [0.896, 7.846, 21.565], [8.291, 4.458, 23.46], [6.403, 4.714, 21.686], [0.657, 6.221, 25.473], [10.428, 2.686, 21.835], [3.098, 9.72, 25.421], [2.572, 4.389, 19.778], [0.32, 0.972, 23.665], [3.039, 0.981, 23.47], [6.342, 8.641, 18.022], [10.291, 9.762, 21.893], [1.796, 4.465, 25.055], [8.341, 2.719, 25.428], [4.627, 9.845, 18.27], [0.331, 7.968, 23.656], [7.209, 8.625, 13.95], [8.304, 7.97, 23.455], [6.37, 0.789, 21.38], [9.528, 2.634, 19.952], [4.968, 9.78, 21.88], [0.656, 9.715, 25.472], [3.044, 6.087, 14.83], [4.986, 6.182, 21.972], [4.177, 3.421, 15.184], [5.413, 4.467, 20.007], [1.842, 4.251, 16.59], [4.353, 1.065, 14.055], [2.933, 7.933, 15.343], [2.942, 1.703, 18.691], [9.758, 8.366, 12.938], [4.801, 8.006, 14.253], [3.711, 7.99, 16.937], [6.049, 1.674, 15.959], [7.9, 4.236, 14.454], [4.764, 1.181, 17.576], [1.634, 9.685, 18.148], [7.087, 10.439, 17.446], [10.186, 1.794, 14.369], [8.46, 1.036, 16.723], [7.479, 5.422, 18.269], [10.113, 6.145, 17.973], [4.315, 9.568, 12.669], [9.818, 6.502, 21.813], [9.38, 3.296, 13.198], [9.052, 9.82, 19.997], [0.447, 2.862, 18.451], [8.772, 0.233, 14.914], [0.378, 7.999, 17.745], [7.301, 6.443, 21.023], [10.11, 0.566, 12.652], [1.238, 1.094, 17.882], [8.616, 9.607, 13.116], [6.783, 3.824, 18.667], [2.49, 4.341, 14.821], [7.257, 9.441, 20.947], [6.655, 6.884, 11.981], [2.969, 0.818, 16.354], [0.421, 0.889, 19.886], [2.754, 9.673, 14.194]]}, "run_times": ["melt and quench of 2 cells with the learned potential PET-MAD, 64 runs (180 atoms): 2,268 to 5,567 s each on 4 vCPUs (AMD EPYC, Intel Xeon).", "r²SCAN relaxation, 128 runs (180 atoms): 93 to 1,139 s each on 16 vCPUs (AMD EPYC, Intel Xeon).", "HSE06 single point, 4 runs (180 atoms): 490 to 1,133 s each on 16 vCPUs (AMD EPYC, Intel Xeon)."]}